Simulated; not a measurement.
{"formula": "VTc", "space_group": "Pm-3m", "property": "surface energy and work function", "of": {"face": "(1 1 0)", "termination": "VTc, with VTc at 2.12 Å beneath it as cut"}, "method": {"name": "r²SCAN on a slab", "program": "dft", "known_error": "In our r²SCAN tests, work functions were 0.2 eV too low on average and up to 0.7 (37 faces of 16 crystals), and five elements' mean surface energies within 21% of measurement; compounds' are untested."}, "notes": ["The surface stress is rough: in our test on one face of a metal, it went from 0.8 to 1.9 N/m with the mesh and the thickness.", "The cut breaks 31.3 V–Tc (2.60 Å), 15.7 Tc–Tc (3.01 Å) and 15.7 V–V (3.01 Å) bonds per nm², for the two new faces together.", "The slab is bare and stoichiometric. A learned potential (PET-OMat) chose its cut and starting positions, from which r²SCAN relaxed it. A reconstruction may have been missed, and no other thickness was tried."], "values": {"surface_energy_J_per_m2": 3.22, "work_function_eV": 4.71, "tensile_surface_stress_averaged_over_directions_N_per_m": 2.7, "outer_atoms_move_out_from_slab_middle_A": {"V": -0.09, "Tc": -0.09}}, "structure": {"cell": {"a": 3.006}, "sites": [["V", "1a", 0, 0, 0], ["Tc", "1b", 0.5, 0.5, 0.5]], "relaxed_in": "r²SCAN", "starting_structure": "a measured one from the Crystallography Open Database", "slab": {"atoms": 14, "thickness_A": 14.9, "surface_cell": {"a": 3.01, "b": 4.25, "gamma": 90.0}}}, "ground_state": {"method": "r²SCAN", "program": "dft", "energy_above_hull_meV_per_atom": 0, "magnetic_order": "none"}, "run_times": {"this_property": ["The learned potential PET-OMat, first guess at the structure, which DFT may not use (2 atoms): 15 s on 4 vCPUs (Intel Xeon).", "The learned potential PET-OMat, screening and relaxations of candidate slabs, 3 runs (at most 112 atoms): from 14 s to 39 s (both of those: 1 face) on 16 vCPUs, summing to 78 s.", "r²SCAN relaxation in a fixed cell (14 atoms, 108 k-points, cell with vacuum, 4 steps): 64 s on 4 vCPUs (Intel Xeon Platinum 8259CL).", "r²SCAN single point, 3 runs: from 9 s (2 atoms, 7,128 k-points) to 55 s (14 atoms, 234 k-points, cell with vacuum) on 4 vCPUs (AMD EPYC), summing to 86 s.", "r²SCAN relaxation in a fixed cell (10 atoms, 144 k-points, cell with vacuum, 4 steps): 48 s on 4 vCPUs (Intel Xeon).", "r²SCAN relaxation in a fixed cell, 2 runs (cell with vacuum): 14 s (18 atoms, 81 k-points, 5 steps) and 47 s (36 atoms, 45 k-points, 7 steps) on 16 vCPUs (Intel Xeon).", "r²SCAN single point, 3 runs: from 41 s (2 atoms, 6,422 k-points) to 1.9 min (4 atoms, 3,952 k-points) on 4 vCPUs (Intel Xeon), summing to 3.7 min.", "r²SCAN single point, 2 runs (cell with vacuum): 43 s (18 atoms, 169 k-points) and 93 s (36 atoms, 104 k-points) on 16 vCPUs (Intel Xeon).", "Together these used 1.7 vCPU-hours.", "These runs were for 4 cuts of its faces together."]}}